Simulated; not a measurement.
{"formula": "MnNi4Cu", "space_group": "P2_1/m", "property": "magnetic ground state among collinear orders", "method": {"name": "r²SCAN", "program": "dft", "known_error": "On metals of V to Ni other than oxides and halides in our tests, it told rightly whether a magnet has a net moment or is an antiferromagnet in 82 of 96, made strong magnets' net moments 14% too large on average, and gave moments to 13 of 22 that have no magnetic order. Its competing phases and elements may have used any of our builds. Put on one zero, their energies agreed within 0.13 meV per atom in nine of ten, but about one magnetic run in fifty ended in another state."}, "notes": ["The moments are spins alone, and a site's is that within a sphere whose radius is about 0.4 of its atom's shortest bond.", "A label such as Ni1 counts that element's sites, in the structure's order.", "Moments that are too large can reverse the polarisation's sign, as they do in iron.", "In our tests r²SCAN made most magnetic metals' net moments too large, a few by over half. A weak moment can be several times too large, and even a large one may not be real."], "caution": "Some of these results are doubtful; see the notes after them.", "values": {"magnetic_order": "ferromagnetic", "kind_of_order_is_decided_in_this_method": true, "net_moment_μB_per_formula_unit": 6.19, "magnetisation_T": 1.08, "site_moments_μB": {"Mn": 3.58, "Ni1": 0.72, "Ni2": 0.81, "Ni3": 0.62, "Cu": 0.06}, "spin_polarisation_at_fermi_level_percent": -53, "list_of_orders": [{"order": "parallel spins", "energy_meV_per_magnetic_atom": 0}, {"order": "spins opposed in all of the Mn–Mn pairs at 3.58 Å, all at 4.29 Å and none at 5.01 Å", "energy_meV_per_magnetic_atom": 29}, {"order": "spins opposed in half of the Mn–Mn pairs at 3.58 Å, all at 4.29 Å and none at 5.01 Å", "energy_meV_per_magnetic_atom": 32}, {"order": "spins opposed in half of the Mn–Mn pairs at 3.58 Å, none at 4.29 Å and none at 5.01 Å", "energy_meV_per_magnetic_atom": 33}]}, "structure": {"cell": {"a": 4.314, "b": 5.047, "c": 6.14, "beta": 91.19}, "sites": [["Mn", "2e", 0.1702, 0.25, 0.3342], ["Ni", "2a", 0, 0, 0], ["Ni", "2e", 0.4986, 0.25, 0.9959], ["Ni", "4f", 0.3323, 0.0037, 0.6738], ["Cu", "2e", 0.827, 0.25, 0.6651]], "relaxed_in": "r²SCAN", "starting_structure": "a calculated one from the Alexandria database"}, "ground_state": {"method": "r²SCAN", "program": "dft", "energy_above_hull_meV_per_atom": 63}, "notes_on_the_results": {"notes": ["By their coarse meshes of k-points, the list's energies can be several meV off.", "The polarisation is averaged over about 0.1 eV, and is negative since it favours the minority spin.", "This is the lowest state found from 16 collinear starts. The list's distances and energies, per Mn or Ni atom, are from rougher runs with fewer k-points, on the structure relaxed from parallel spins. With the two compared states relaxed and with the full k-points, the best other state lies 29 meV per Mn or Ni atom higher. The list leaves out further states, from +43 up."]}}